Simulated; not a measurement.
{"formula": "CoNi12Rh3", "space_group": "P4/mmm", "property": "orbital make-up of the electronic states", "method": {"name": "r²SCAN, with Löwdin's projections of the states", "program": "our DFT code", "known_error": "In our tests on 61 crystals, our DFT code and VASP agreed within 0.05 eV on a centre and 1 point on a share nine times in ten, but another choice of orbitals often changes a share by 10 to 60% of itself, and typically moves a centre by 0.1 eV, or by 0.3 for an early metal's d and 0.7 for a metal's p."}, "notes": ["Our DFT code projects the states on free atoms' orbitals, made orthogonal by Löwdin's method, and our own script averages over energy, so counts and shares are approximate.", "A shell's centre is the mean energy of the middle 80% of its filled states, over all its element's atoms, and its marks are the means around their 10% and 90% points. Its count includes its share of the bonds, so a formally empty shell has one too.", "Energies are from the Fermi level, and states are counted down to −12 eV. A shell may have gaps between its marks, so its centre is a mean and needn't be a level. Weight in a distant band can pull a mark far out, and the centre too.", "Densities of states are of both spins, and are converged to about 5%, except beside narrow peaks and in dips. Those at the Fermi level are averaged over about 0.1 eV, so beside a steep edge they take in its tail.", "The rest of the states lies in shells that aren't named, such as most elements' outer s, or in no orbital, as between the atoms. Most metals' empty p shells aren't projected on, so their neighbours' counts and shares take in part of that weight.", "The remaining notes are on the crystal's structure and ground state.", "r²SCAN puts the magnetic metals Cr, Fe and Co too low in energy beside many of their compounds, so one that has been made can seem unstable, most of all where that element is among its competing phases.", "r²SCAN can give a metal moments that are too large, or that the real one lacks, and can choose the wrong order."], "caution": "The crystal's structure or ground state is in some doubt; see the notes after the results.", "values": {"filled_shells": {"Co 3d": {"electrons_per_atom": 7.7, "centre_eV": -3.07, "lower_mark_eV": -5.1, "upper_mark_eV": -0.9}, "Ni 3d": {"electrons_per_atom": 8.7, "centre_eV": -2.42, "lower_mark_eV": -4.5, "upper_mark_eV": -0.8}, "Rh 4d": {"electrons_per_atom": 8.4, "centre_eV": -3.06, "lower_mark_eV": -5.3, "upper_mark_eV": -0.7}}, "states_at_the_fermi_level_per_eV_per_atom": 1.04, "mean_states_per_eV_per_atom_in_ranges_from_the_fermi_level": {"−1.5 to 0 eV": 1.57, "−0.3 to 0 eV": 0.98, "0 to 0.3 eV": 1.25, "0 to 1.5 eV": 0.78}, "shares_at_the_fermi_level_percent": {"Ni 3d": 71, "Rh 4d": 17, "Co 3d": 5, "the rest": 7}, "states_at_the_fermi_level_per_eV_per_atom_of_its_element": {"Co 3d": 0.89, "Ni 3d": 0.98, "Rh 4d": 0.93}}, "structure": {"cell": {"a": 3.578, "c": 14.145}, "sites": [["Co", "1a", 0, 0, 0], ["Ni", "1c", 0.5, 0.5, 0], ["Ni", "1d", 0.5, 0.5, 0.5], ["Ni", "2h", 0.5, 0.5, 0.2464], ["Ni", "4i", 0, 0.5, 0.1181], ["Ni", "4i", 0, 0.5, 0.3727], ["Rh", "1b", 0, 0, 0.5], ["Rh", "2g", 0, 0, 0.2451]], "relaxed_in": "r²SCAN", "starting_structure": "a calculated one from the Alexandria database"}, "ground_state": {"method": "r²SCAN", "program": "our DFT code", "energy_above_hull_meV_per_atom": 17, "magnetic_order": "ferromagnetic"}, "notes_on_the_results": {"notes": ["Within 1.5 eV of the Fermi level the density of states, per eV and atom and averaged over about 0.1 eV, is highest (2.56) at the lower end of that range. Within 1.5 eV of the Fermi level it is lowest (0.28) at the upper end of that range.", "The remaining notes are on the crystal's structure and ground state.", "The ground state leaves out spin–orbit coupling, which is strong on Rh, and can change or remove the moments, and with them the order and any gap."]}, "run_times": {"this_property": ["Our DFT code, r²SCAN single point with density of states (16 atoms, 300 k-points, 1,620-point k-mesh for the density of states, spin-polarised): 2.1 min on 16 vCPUs (Intel Xeon)."]}}